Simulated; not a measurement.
{"material": "amorphous SiO₂/largely crystalline HfO₂ with an oxide layer of 50% Lu and 50% Pm", "family": "dipole layers between amorphous silica and largely crystalline hafnia", "design": {"dopant": "Lu", "codopant": "Pm", "share": 50}, "added_cations_1e14_per_cm2": {"Lu": 3.63, "Pm": 3.63}, "method": "Learned potentials made this structure. NEP89 quenched the two films, and PET-MAD relaxed them, and then, with every mass set to 25 u, melted the middle of the stack at 5000 K, held it at 3200 K for 4.5 ps, cooled it to 1400 K in 9 ps and then to 100 K, and relaxed it. r²SCAN in our DFT code at 500 eV (PAW, Γ point, dipole correction) then relaxed it for up to 12 steps, towards 0.12 eV/Å. Atoms tagged 0 stayed where the potentials put them, and those tagged 2 moved as one body. The undoped stacks' and crystalline oxides' values were calculated beforehand in our DFT code, with the same PAW files. A threshold shift is the vacuum step of a blank, which is the same stack with a layer of HfO₂, less this stack's. The learned potential is poor for open 4f shells, so it melted La in place of Pm, and only the DFT relaxation tells the two apart. There Pm is trivalent, with its 4f electrons held in the core, so their levels are left out of the gap.", "check_against_measurements": "This method missed its check: for six elements, differences between mean shifts were 0.32 V off, where 0.25 was allowed and predicting no change gives 0.44. That supports a large change's direction, and not its size. The other quantities are unchecked. No measured shift was compared for Lu. No measured shift was compared for Pm.", "limits": "There is no silicon channel, gate metal or fixed charge, and the layer was put at the interface by hand. The potentials have no explicit long-range electrostatics. PET-MAD's energies favour large dipoles more than r²SCAN's do, so it probably exaggerates differences between layers. The slab's free faces can set its gap. The melt's height is fixed by an assumed volume for each oxide, which the added thickness mostly repeats.", "note": "This is one small glass. Its step scatters from glass to glass by 0.6 to 1.2 V, depending on the layer, so only the mean of many is a prediction. A state's shares are as our DFT code divides it among the atoms, and another division would give other shares.", "caution": "Some of these results are doubtful; see the notes after them.", "zero_of_the_shifts": "The blank only adds HfO₂ to HfO₂, which should shift nothing, yet its vacuum step lies 0.26 ± 0.05 V from that of the stack with no layer, for an unknown cause. So the zero of these shifts is unsure by about that much, and those from the blank were mostly more negative than the measured ones.", "threshold_shift_of_all_cells_V": {"mean": -0.48, "standard_error": 0.073, "cells": 127, "mean_from_the_stack_with_no_layer": -0.215}, "r2SCAN": {"vacuum_step_hafnia_less_silica_eV": -0.136, "slab_gap_eV": 3.633, "highest_filled_state_shares": {"Si": 0.0, "O": 0.94, "Hf": 0.02, "Pm": 0.02, "Lu": 0.02}, "lowest_empty_state_shares": {"Si": 0.4, "O": 0.58, "Hf": 0.0, "Pm": 0.0, "Lu": 0.01}, "threshold_shift_V": -1.642, "largest_force_left_eV_per_angstrom": 0.118, "dopants": {"Lu": {"effective_coordination_number": 4.86, "oxygen_bond_angstrom": 2.196, "share_of_its_oxygens_on_Si": 0.6, "share_of_its_oxygens_on_Hf": 0.47}, "Pm": {"effective_coordination_number": 5.99, "oxygen_bond_angstrom": 2.396, "share_of_its_oxygens_on_Si": 0.4, "share_of_its_oxygens_on_Hf": 0.6}}, "Si_O_Si_bridges": 40, "oxygens_on_one_Si": 15, "O_O_bonds": 0}, "structure_from_the_learned_potentials": {"cell_angstrom": [10.5, 10.5, 29.0], "elements": "Si O O Si O O O O O O O O O O Si O O O O Si O Si O Si O O O Si O O Si O Si Si O O O O O Si O O Si Si Si Si Si O O O O O O Si Si O O O Si Si Si Si O O O O O O Si Si O O O O O Hf O O Hf Hf O O O Hf Hf O Hf O Hf O O Hf O O O O O O O O O O Hf Hf O Hf O Hf Hf Hf O O Hf O O O O O O O O Hf O O O O O O Hf O O Hf O Hf Hf O Hf O Hf Hf Hf O O O Pm O O Lu Pm O Pm O O O O Pm O O O Lu O Lu Lu O", "tags": "01100000110010110111111101010010011001101110101111100110110000110000011012222112121222122211122222122121112111112111221112112121122211112221212211111111111111111111", "positions_angstrom": [[5.218, 5.362, 7.918], [0.652, 5.84, 11.765], [8.107, 3.761, 9.161], [4.324, 3.213, 6.029], [1.137, 1.319, 5.845], [6.629, 0.207, 6.047], [0.399, 10.289, 7.999], [4.559, 6.758, 7.359], [5.243, 5.292, 9.517], [1.787, 2.366, 10.441], [2.836, 3.386, 5.387], [2.194, 7.564, 6.575], [0.686, 7.96, 9.903], [7.838, 1.337, 8.164], [1.646, 3.49, 9.235], [9.261, 6.107, 9.954], [4.456, 1.588, 6.158], [9.156, 9.448, 9.773], [5.99, 0.91, 12.311], [6.528, 1.82, 13.576], [5.287, 8.871, 13.115], [4.358, 9.933, 9.395], [3.508, 0.536, 10.227], [6.745, 4.736, 14.227], [0.028, 6.51, 5.426], [7.898, 1.325, 14.325], [10.154, 7.907, 7.58], [10.342, 6.92, 10.886], [5.563, 3.87, 5.153], [4.366, 4.037, 7.451], [0.568, 5.171, 13.286], [4.326, 9.26, 6.206], [7.028, 4.199, 5.855], [9.35, 4.826, 9.003], [9.498, 7.868, 11.9], [3.38, 8.829, 8.571], [7.637, 2.713, 6.063], [5.417, 9.405, 10.507], [4.309, 3.098, 10.815], [1.472, 2.885, 6.123], [4.02, 5.625, 11.81], [7.623, 9.465, 12.035], [6.008, 9.767, 12.018], [0.607, 7.782, 6.256], [4.064, 4.721, 10.522], [0.201, 0.11, 6.378], [9.126, 9.434, 11.431], [5.424, 1.599, 14.777], [7.861, 4.51, 15.353], [6.686, 3.423, 13.21], [2.847, 1.681, 12.637], [1.792, 2.91, 7.715], [9.182, 0.542, 6.066], [4.516, 4.85, 16.38], [8.32, 2.194, 9.428], [9.522, 5.233, 7.476], [10.191, 10.321, 12.206], [2.672, 4.681, 9.606], [10.381, 8.952, 8.812], [7.81, 1.194, 6.563], [5.103, 0.162, 6.599], [3.623, 8.076, 7.145], [0.116, 3.931, 9.431], [8.906, 1.672, 10.736], [5.194, 0.178, 8.207], [0.514, 9.245, 5.542], [6.644, 5.122, 7.15], [0.252, 3.848, 5.65], [9.777, 5.136, 5.889], [3.263, 1.89, 11.087], [3.752, 6.251, 16.28], [8.309, 4.967, 5.167], [0.103, 7.138, 19.951], [5.442, 8.44, 22.022], [5.443, 5.721, 21.838], [1.946, 6.975, 23.42], [1.944, 5.722, 21.838], [7.134, 9.794, 20.174], [8.917, 5.933, 19.716], [5.44, 1.72, 23.411], [8.9, 7.224, 18.052], [3.69, 0.427, 23.776], [3.655, 9.874, 19.934], [7.191, 9.558, 22.308], [0.192, 4.312, 22.326], [1.94, 3.195, 22.029], [1.499, 9.848, 15.727], [7.189, 2.867, 23.846], [8.939, 1.72, 23.414], [8.942, 3.198, 22.033], [3.324, 0.166, 16.075], [3.638, 3.241, 18.608], [10.441, 1.837, 19.558], [7.191, 8.121, 23.842], [1.936, 0.471, 21.825], [8.946, 5.726, 21.844], [8.939, 0.473, 21.825], [1.944, 8.442, 22.022], [0.242, 4.617, 20.187], [0.19, 2.866, 23.847], [5.44, 0.469, 21.824], [7.234, 7.111, 19.996], [3.692, 4.31, 22.318], [1.922, 0.627, 19.615], [5.369, 2.148, 18.16], [5.458, 6.063, 19.685], [3.694, 8.123, 23.841], [1.928, 6.137, 19.761], [7.129, 3.309, 18.381], [0.361, 3.486, 18.415], [1.511, 9.993, 17.882], [3.712, 7.087, 19.767], [5.443, 6.974, 23.421], [2.013, 4.748, 18.292], [5.692, 7.306, 18.039], [8.034, 2.098, 17.01], [7.189, 0.425, 23.781], [3.695, 5.678, 23.793], [7.324, 8.956, 16.154], [5.775, 10.054, 18.012], [1.704, 7.364, 18.058], [3.693, 9.558, 22.304], [7.025, 4.564, 20.089], [3.831, 4.558, 20.157], [7.193, 5.678, 23.798], [10.459, 8.531, 16.197], [8.943, 8.444, 22.03], [0.224, 9.824, 20.16], [8.905, 0.603, 19.788], [5.442, 3.194, 22.026], [0.2, 5.679, 23.801], [1.939, 1.72, 23.413], [5.381, 4.69, 17.829], [5.404, 0.674, 19.688], [7.263, 8.513, 18.363], [8.918, 4.359, 18.373], [0.194, 9.56, 22.306], [0.187, 0.425, 23.781], [8.945, 6.977, 23.426], [0.025, 8.547, 18.372], [7.192, 4.312, 22.323], [3.67, 1.818, 20.037], [3.69, 2.868, 23.842], [0.197, 8.123, 23.84], [8.428, 7.767, 14.537], [1.084, 1.019, 14.618], [8.9, 9.9, 18.221], [9.228, 2.976, 15.275], [4.132, 6.893, 13.692], [1.983, 2.151, 18.227], [3.793, 8.53, 17.718], [3.579, 3.512, 16.422], [10.104, 6.097, 14.238], [5.267, 4.723, 14.955], [10.493, 3.607, 13.308], [1.264, 6.141, 16.059], [6.804, 6.244, 13.661], [0.248, 3.775, 16.447], [2.438, 8.246, 15.054], [3.279, 1.874, 14.954], [2.039, 5.292, 13.965], [0.596, 1.644, 12.56], [6.728, 0.54, 16.25], [7.304, 1.854, 19.755]]}, "structure_after_r2SCAN": {"cell_angstrom": [10.5, 10.5, 29.0], "elements": "Si O O Si O O O O O O O O O O Si O O O O Si O Si O Si O O O Si O O Si O Si Si O O O O O Si O O Si Si Si Si Si O O O O O O Si Si O O O Si Si Si Si O O O O O O Si Si O O O O O Hf O O Hf Hf O O O Hf Hf O Hf O Hf O O Hf O O O O O O O O O O Hf Hf O Hf O Hf Hf Hf O O Hf O O O O O O O O Hf O O O O O O Hf O O Hf O Hf Hf O Hf O Hf Hf Hf O O O Pm O O Lu Pm O Pm O O O O Pm O O O Lu O Lu Lu O", "tags": "01100000110010110111111101010010011001101110101111100110110000110000011012222112121222122211122222122121112111112111221112112121122211112221212211111111111111111111", "positions_angstrom": [[5.218, 5.362, 7.918], [0.611, 5.768, 11.539], [8.068, 3.754, 9.169], [4.324, 3.213, 6.029], [1.137, 1.319, 5.845], [6.629, 0.207, 6.047], [0.399, 10.289, 7.999], [4.559, 6.758, 7.359], [5.244, 5.288, 9.506], [1.76, 2.357, 10.317], [2.836, 3.386, 5.387], [2.194, 7.564, 6.575], [0.67, 7.982, 9.902], [7.838, 1.337, 8.164], [1.608, 3.538, 9.194], [9.168, 6.157, 9.859], [4.456, 1.588, 6.158], [9.084, 9.393, 9.703], [5.886, 0.916, 11.902], [6.337, 1.887, 13.157], [5.121, 8.993, 13.012], [4.344, 9.917, 9.358], [3.496, 0.532, 10.151], [6.543, 4.783, 13.757], [0.028, 6.51, 5.426], [7.715, 1.368, 13.849], [10.154, 7.907, 7.58], [10.282, 6.905, 10.8], [5.563, 3.87, 5.153], [4.366, 4.037, 7.451], [0.44, 5.009, 13.003], [4.326, 9.26, 6.206], [7.028, 4.199, 5.855], [9.299, 4.831, 8.991], [9.391, 7.791, 11.83], [3.38, 8.829, 8.571], [7.637, 2.713, 6.063], [5.384, 9.271, 10.396], [4.238, 3.14, 10.744], [1.472, 2.885, 6.123], [3.887, 5.732, 11.675], [7.526, 9.409, 11.964], [5.917, 9.748, 11.877], [0.607, 7.782, 6.256], [4.003, 4.765, 10.458], [0.201, 0.11, 6.378], [9.024, 9.351, 11.36], [5.234, 1.651, 14.344], [7.543, 4.45, 14.971], [6.492, 3.47, 12.734], [2.745, 1.635, 12.471], [1.792, 2.91, 7.715], [9.182, 0.542, 6.066], [4.302, 4.9, 15.845], [8.347, 2.197, 9.409], [9.522, 5.233, 7.476], [10.125, 10.193, 12.112], [2.631, 4.731, 9.514], [10.381, 8.952, 8.812], [7.81, 1.194, 6.563], [5.103, 0.162, 6.599], [3.623, 8.076, 7.145], [0.072, 3.944, 9.396], [9.089, 1.67, 10.637], [5.194, 0.178, 8.207], [0.514, 9.245, 5.542], [6.644, 5.122, 7.15], [0.252, 3.848, 5.65], [9.777, 5.136, 5.889], [3.235, 1.896, 10.974], [3.524, 6.303, 15.79], [8.309, 4.967, 5.167], [-0.17, 7.11, 19.342], [5.169, 8.406, 21.388], [5.17, 5.687, 21.203], [1.672, 6.942, 22.785], [1.671, 5.688, 21.203], [6.878, 9.774, 19.546], [8.652, 5.901, 19.098], [5.167, 1.686, 22.777], [8.634, 7.183, 17.434], [3.417, 0.393, 23.141], [3.379, 9.849, 19.272], [6.918, 9.524, 21.674], [-0.081, 4.279, 21.691], [1.666, 3.161, 21.395], [1.275, 9.731, 15.146], [6.916, 2.834, 23.211], [8.666, 1.686, 22.779], [8.669, 3.165, 21.398], [3.126, -0.057, 15.573], [3.386, 3.23, 18.036], [10.21, 1.795, 18.943], [6.918, 8.088, 23.207], [1.662, 0.438, 21.19], [8.673, 5.692, 21.209], [8.666, 0.439, 21.19], [1.671, 8.408, 21.387], [-0.013, 4.596, 19.571], [-0.084, 2.833, 23.212], [5.167, 0.435, 21.189], [6.98, 7.084, 19.39], [3.419, 4.276, 21.684], [1.633, 0.611, 18.98], [5.11, 2.157, 17.574], [5.202, 6.062, 19.082], [3.42, 8.09, 23.206], [1.681, 6.137, 19.163], [6.884, 3.294, 17.786], [0.119, 3.467, 17.834], [1.22, 9.966, 17.27], [3.462, 7.088, 19.208], [5.17, 6.94, 22.786], [1.758, 4.753, 17.693], [5.401, 7.325, 17.455], [7.881, 2.01, 16.543], [6.916, 0.392, 23.146], [3.422, 5.645, 23.158], [7.12, 8.883, 15.611], [5.513, 10.044, 17.41], [1.485, 7.388, 17.494], [3.42, 9.525, 21.67], [6.768, 4.54, 19.475], [3.559, 4.558, 19.546], [6.92, 5.645, 23.164], [10.236, 8.412, 15.618], [8.67, 8.411, 21.396], [-0.056, 9.798, 19.533], [8.632, 0.596, 19.148], [5.169, 3.16, 21.392], [-0.073, 5.646, 23.167], [1.666, 1.686, 22.778], [5.18, 4.717, 17.256], [5.151, 0.672, 19.07], [6.995, 8.479, 17.762], [8.672, 4.322, 17.784], [-0.079, 9.526, 21.672], [-0.086, 0.392, 23.147], [8.672, 6.943, 22.792], [-0.245, 8.511, 17.783], [6.918, 4.279, 21.689], [3.392, 1.793, 19.435], [3.417, 2.834, 23.207], [-0.076, 8.089, 23.205], [8.355, 7.607, 14.208], [0.881, 1.014, 14.268], [8.638, 9.873, 17.597], [8.993, 2.981, 14.817], [3.992, 7.025, 13.456], [1.751, 2.13, 17.579], [3.527, 8.559, 17.273], [3.382, 3.566, 15.897], [9.96, 5.929, 13.932], [5.032, 4.868, 14.406], [10.246, 3.517, 12.887], [1.138, 6.075, 15.598], [6.75, 6.268, 13.198], [0.045, 3.824, 15.898], [2.155, 8.118, 14.388], [3.053, 1.801, 14.645], [1.891, 5.015, 13.69], [0.442, 1.6, 12.206], [6.58, 0.455, 15.708], [7.028, 1.842, 19.178]]}, "notes_on_the_results": {"known_limit": "Where our DFT code holds a lanthanide's 4f shell in the core, it uses pslibrary's PAW files with an added f projector. That projector was set by agreement with VASP, so a repeat in VASP isn't wholly independent. "}, "run_times": ["melt and quench of 2 cells with the learned potential PET-MAD, 64 runs (164 atoms): 2,799 to 5,466 s each on 4 vCPUs (AMD EPYC, Intel Xeon).", "r²SCAN relaxation in our DFT code, 128 runs (164 atoms): 192 to 1,588 s each on 16 vCPUs (AMD EPYC, Intel Xeon).", "HSE06 single point in our DFT code, 4 runs (164 atoms): 889 to 1,066 s each on 16 vCPUs (Intel Xeon)."]}